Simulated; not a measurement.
{"formula": "Ag2MgGeTe4", "space_group": "I-42m", "property": "surface energy and band edges", "of": {"face": "(1 0 1)", "termination": "half a plane of Mg, with Te at 0.80 Å beneath it as cut"}, "method": {"name": "r²SCAN+rVV10 on a slab", "program": "dft"}, "notes": ["The cut leaves half of one plane on each side, and a face that ends in a whole plane can have very different values.", "The cut breaks 4.5 Ag–Te (2.75 Å) and 4.5 Mg–Te (2.83 Å) bonds per nm², for the two new faces together.", "The slab is bare and stoichiometric. A learned potential (PET-OMat) chose its cut and starting positions, from which r²SCAN+rVV10 relaxed it.", "The values leave out spin–orbit coupling.", "The remaining notes are on the crystal's structure and ground state.", "The ground state's two gaps alone don't show whether spin–orbit coupling has inverted the bands.", "r²SCAN+rVV10 puts Cu's and Ag's filled d levels too high, so such a compound's gap is typically 0.6 to 1.1 eV too narrow, and can close.", "With spin–orbit coupling a gap in r²SCAN+rVV10 is usually too narrow, unless the bands are inverted, so it needn't be nearer the real one than the gap without."], "caution": "Some of these results are doubtful; see the notes after them.", "structure": {"cell": {"a": 6.314, "c": 12.623}, "sites": [["Ag", "4d", 0, 0.5, 0.25], ["Mg", "2a", 0, 0, 0], ["Ge", "2b", 0, 0, 0.5], ["Te", "8i", 0.2353, 0.2353, 0.3769]], "relaxed_in": "r²SCAN+rVV10", "starting_structure": "a calculated one, made by putting other elements into a structure from the Materials Project or the Crystallography Open Database and relaxing it with the learned potential PET-OMat", "slab": {"atoms": 48, "thickness_A": 16.9, "surface_cell": {"a": 6.31, "b": 14.11, "gamma": 90.0}}}, "values": {"surface_energy_J_per_m2": null, "ionisation_energy_eV": null, "electron_affinity_eV": null}, "ground_state": {"method": "r²SCAN+rVV10", "program": "dft", "energy_above_hull_meV_per_atom": 37, "magnetic_order": "none"}, "notes_on_the_results": {"notes": ["More than 3.5 Å below the face, neighbouring atoms move 0.5 Å against each other as the slab relaxes, so it may no longer be a piece of this crystal. So its figures are unreliable, and none is given as a value."], "on_the_method": {"known_error": "None applies, since it gives no value."}}, "run_times": {"this_property": ["The learned potential PET-OMat, first guess at the structure, which DFT may not use (8 atoms): 7 s on 4 vCPUs (Intel Xeon).", "The learned potential PET-OMat, screening and relaxations of candidate slabs, 3 runs (at most 128 atoms): from 57 s (1 face) to 3.2 min (13 faces) on 16 vCPUs, summing to 5.2 min.", "r²SCAN+rVV10 relaxation in a fixed cell (16 atoms, 16 k-points, cell with vacuum, 5 steps): 41 s on 4 vCPUs (AMD EPYC 9R45).", "r²SCAN+rVV10 single point, 5 runs: from 16 s (8 atoms, 128 k-points) to 42 s (16 atoms, 25 k-points, cell with vacuum) on 4 vCPUs (AMD EPYC), summing to 2.5 min.", "r²SCAN+rVV10 single point, 13 runs: from 17 s (24 atoms, 9 k-points, cell with vacuum) to 5.8 min (80 atoms, 28 k-points, cell with vacuum) on 16 vCPUs (AMD EPYC), summing to 16 min.", "r²SCAN+rVV10 relaxation in a fixed cell, 6 runs (cell with vacuum): from 34 s (24 atoms, 9 k-points, 7 steps) to 1.9 min (40 atoms, 25 k-points, 7 steps) on 16 vCPUs (AMD EPYC), summing to 5.7 min.", "r²SCAN+rVV10 single point with band energies (24 atoms, 25 k-points, bands at 16 k-points, cell with vacuum): 34 s on 16 vCPUs (AMD EPYC).", "r²SCAN+rVV10 single point with band energies (8 atoms, 75 k-points, bands at 1 k-point): 9 s on 4 vCPUs (AMD EPYC).", "HSE06 single point with band energies (8 atoms, 75 k-points, bands at 2 k-points): 26 s on 16 vCPUs (AMD EPYC).", "HSE06 single point (8 atoms, 75 k-points): 59 s on 16 vCPUs (Intel Xeon).", "HSE06 single point, 2 runs (9 k-points, cell with vacuum): 41 s (16 atoms) and 2.1 min (24 atoms) on 16 vCPUs (AMD EPYC).", "Together these used 8.8 vCPU-hours.", "These runs were for 5 cuts of its faces together."]}}